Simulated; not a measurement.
{"formula": "HoAu2", "space_group": "I4/mmm", "property": "Mössbauer parameters", "of": {"nucleus": "197Au"}, "method": {"name": "r²SCAN", "program": "our DFT code", "known_error": "Those of linear gold(I) were 11 to 38% too small, and those of square-planar gold(III) up to 1.9 mm/s off, most of all where the measured one is near zero."}, "notes": ["Spin–orbit coupling is left out, which can move the gradients at and beside Au. In our tests it moved some heavy elements' by next to nothing, and Bi's in Bi₂Se₃ by over half.", "The line was fitted to shifts from −1.47 to +2.45 mm/s, so one outside that range may be further off.", "The remaining notes are on the crystal's structure and ground state.", "Ho is calculated as trivalent, with its 4f electrons held in the core, so their moment and levels are left out. Its PAW file is pslibrary's, regenerated with an added f projector that was set by agreement with VASP.", "The ground state's values with spin–orbit coupling are our DFT code's without it, plus the changes that VASP finds in r²SCAN, since our DFT code can't add it with our PAW files that hold 4f electrons in the core."], "values": {"sites": {"Au": {"isomer_shift_mm_per_s": null, "quadrupole_splitting_mm_per_s": -1.28, "Vzz_1e21_V_per_m2": -12.1, "asymmetry": 0, "Vzz_axis": "along c (along its bonds to Au and Ho)"}}}, "structure": {"cell": {"a": 3.701, "c": 8.955}, "sites": [["Ho", "2a", 0, 0, 0], ["Au", "4e", 0, 0, 0.3352]], "relaxed_in": "r²SCAN", "starting_structure": "a measured one from the Crystallography Open Database"}, "ground_state": {"method": "r²SCAN", "program": "our DFT code", "energy_above_hull_meV_per_atom": 0, "magnetic_order_without_4f_moments": "none"}, "notes_on_the_results": {"notes": ["The parameters are for atoms at rest. Velocities are for the γ ray of 77.3 keV. The splitting has the sign of eQVzz, for the ground level's tabulated quadrupole moment Q of +547 mb (Stone, IAEA, INDC(NDS)-0833, 2021).", "At Au the isomer shift comes out as +4.66 mm/s.", "By Löwdin's projections in our DFT code, Au's d orbitals hold 9.62 electrons, and dxy + dx²−y² − (dxz + dyz)/2 − dz² is +0.02, with z along the axis of Vzz. These counts move charge from anions to cations, so they compare only between sites with like neighbours, and to about 0.03 electron. A positive imbalance makes Vzz more positive, but uneven p orbitals, which aren't counted, often outweigh it.", "The isomer shift is against a source in Pt, from the density at the nucleus by a straight line that is fitted to the measured shifts of 12 sites. It misses those by nearly a fifth of their range, so the shift isn't given as a value. Any hyperfine field from the 4f moments of Ho is left out."]}, "run_times": {"this_property": ["Our DFT code, r²SCAN single point with electric field gradients (3 atoms, 16,200 k-points): 57 s on 4 vCPUs (Intel Xeon).", "Our DFT code, r²SCAN single point with electric field gradients on a coarser k-mesh as a check (3 atoms, 6,561 k-points): 34 s on 4 vCPUs (Intel Xeon).", "Our DFT code, r²SCAN single point (3 atoms, 3,888 k-points): 16 s on 4 vCPUs (AMD EPYC).", "Together these used 7.1 vCPU-minutes."]}}